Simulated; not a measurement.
{"formula": "Sb2S3", "space_group": "Pnma", "property": "point defect", "of": {"defect": "S on Sb's site", "site": ["Sb", "4c", 0.0289, 0.25, 0.1732]}, "method": {"name": "HSE06 supercell at one k-point, with the atoms relaxed from where r²SCAN+rVV10 left them after a search in PBEsol, and corrected for its size, with r²SCAN+rVV10's changes of energy in a larger supercell of 120 atoms", "program": "VASP 6.6.1, with our DFT code for the band gap and the permittivities, and pydefect 0.10.1 for the correction", "known_error": "This sort of defect wasn't checked systematically, but donors' levels deeper than 0.1 eV were 0.3 eV from measured ones on average, and anion vacancies' 0.5 eV; those tests had no larger supercell and no relaxation in the hybrid."}, "notes": ["Only the nearest neighbours are listed, so longer bonds may be left out. An element's sites are numbered in the order in which the structure lists them.", "The remaining notes are on the crystal's structure and ground state.", "The gap in r²SCAN+rVV10 is typically 20 to 30% too narrow, by our tests."], "caution": "The crystal's structure or ground state is in some doubt; see the notes after the results.", "values": {"host_band_gap_eV": 1.83, "stable_charges": [1, -1], "further_charges_may_be_stable": true, "transition_levels": [{"charges": "+1/-1", "above_valence_band_eV": 0.63, "below_conduction_band_eV": 1.21}]}, "structure": {"cell": {"a": 11.479, "b": 3.842, "c": 11.215}, "sites": [["Sb", "4c", 0.0289, 0.25, 0.1732], ["Sb", "4c", 0.3526, 0.25, 0.965], ["S", "4c", 0.0496, 0.25, 0.6223], ["S", "4c", 0.2045, 0.25, 0.3091], ["S", "4c", 0.376, 0.25, 0.5608]], "relaxed_in": "r²SCAN+rVV10", "starting_structure": "a calculated one from the Materials Project"}, "ground_state": {"method": "r²SCAN+rVV10", "program": "our DFT code", "energy_above_hull_meV_per_atom": 0, "magnetic_order": "none"}, "notes_on_the_results": {"notes": ["Charges from +1 to −1 were calculated, in a supercell of 60 atoms whose images lie 11.2 Å apart. There, at one mean-value k-point, away from Γ, VASP relaxed 20 defect structures with PBEsol, and then, with r²SCAN+rVV10, the best at each charge that the defect held. A relaxation stops, often at its first step in the second functional, once it is predicted to gain under 4 meV more in the first or 8 meV in the second, and that gain is counted. One that runs out of steps may have up to 50 meV left. The size correction (after Kumagai and Oba) uses a static permittivity of 11 to 123 by axis. Each of two sites of Sb had its own search through the charges. The numbers here are for the site Sb1, on which the defect costs least in r²SCAN+rVV10, to within 0.05 eV, at a charge of −1.", "VASP then relaxed the perfect cell and four of the defect's structures in HSE06, on the same lattice but without dispersion forces. The perfect cell's atoms moved by up to 0.04 Å, which gained 0.25 eV, and the defect's structures were given the same moves beforehand. The valence-band top is the perfect cell's highest level, moved by r²SCAN's step from its k-point to the true top. The gap of 1.83 eV is HSE06's by our DFT code on r²SCAN's structure, plus the 0.01 eV by which relaxing widened it at the cell's k-point. These values leave out spin–orbit coupling, which narrows the ground state's gap by 0.05 eV.", "With r²SCAN+rVV10, VASP also relaxed the states that are stable or nearly so in a larger supercell, of 120 atoms whose images lie 16.0 Å apart, and corrected them likewise. That changed their energies by +0.01 eV at +1, −0.11 eV at 0 and −0.02 eV at −1. HSE06 wasn't run in that cell, and its energies at those charges are given the same changes.", "As the Fermi level rises through the gap, the defect's charge goes from +1 to −1. (+1/−1) lies 0.63 eV above the valence-band top and 1.21 eV below the conduction-band bottom. It takes more than one electron at once, but there the charge 0 lies 0.09 eV higher, so near that a negative U isn't shown.", "Counting from the valence-band top, the study from r²SCAN+rVV10's energies, in HSE06's gap of 1.82 eV on r²SCAN's structure, has (+1/−1) at 0.58 eV.", "At a charge of +1, it has 3 S at 2.06 Å, where Sb had 3 S at 2.49 to 2.52 Å, and lies 0.6 Å off the site. At a charge of −1, it has 2 S at 2.04 Å, where Sb had 3 S at 2.49 to 2.52 Å, and lies 0.7 Å off the site.", "The defect's own relaxation in HSE06 gained 0.03 eV at +1, 0.05 eV at 0 and 0.04 eV at −1.", "The following capture's numbers are only for information, and aren't settled, since one of its two states isn't counted as stable. At a charge of +1 the defect can capture an electron from the conduction-band bottom, which frees 1.12 eV. The atoms then move, by 8.3 amu^½ Å in mass-weighted distance, and give 1.21 eV to phonons, which is more than that, so it gives off no light. Of that relaxation, 0.12 eV is the correction for the cell's size, mostly for the ions' polarisation beyond it. The motion and its forces are only those within the cell. By the forces that set off that motion, the phonons' mean energy is 10 meV, and so the Huang–Rhys factor is 116. The two states' parabolas cross 0.00 eV up, which is the classical barrier to capture without light. Any error in HSE06's gap passes into these energies. This capture is at the level (+1/0), 0.72 eV above the valence-band top and 1.12 eV below the conduction-band bottom. That isn't among the levels above, since the state at a charge of 0 misses being stable by 0.09 eV where it comes nearest. In that state, with one unpaired electron and 39% of the atoms' spin on one S, it has 2 S at 2.00 Å, where Sb had 3 S at 2.49 to 2.52 Å, and lies 0.7 Å off the site.", "The levels on the other site are only for information, and are from r²SCAN+rVV10's energies in the first supercell, counted from HSE06's valence-band top. On Sb2 it costs 0.31 eV more in mid-gap, and has (+1/−1) at 0.70 eV.", "The remaining notes are on the crystal's structure and ground state.", "The crystal's relaxation began in space group Pmn2_1 with 20 atoms in the primitive cell, and ended within 0.03 Å of the higher symmetry of space group Pnma.", "Only estimates put some other structures of this formula higher, so one may still be lower. They rest partly on a stored DFT result in ABINIT's r²SCAN, shifted by a fit to the scale of our DFT code's r²SCAN+rVV10, and partly on a structure that a learned potential relaxed, and DFT didn't."]}, "run_times": {"this_property": ["Our DFT code, r²SCAN single point, 2 runs (20 atoms): 13 s (20 k-points) and 20 s (90 k-points) on 4 vCPUs (AMD EPYC).", "Our DFT code, r²SCAN single point with band energies (20 atoms, 20 k-points, bands at 59 k-points): 11 s on 16 vCPUs (AMD EPYC).", "Our DFT code, r²SCAN single point with band energies, 5 runs (20 atoms): from 13 s (20 k-points, bands at 4 k-points) to 18 s (48 k-points, bands at 4 k-points) on 4 vCPUs (AMD EPYC), summing to 80 s.", "Our DFT code, HSE06 single point with band energies (20 atoms, 32 k-points, bands at 2 k-points): 1.9 min on 32 vCPUs (AMD EPYC).", "Our DFT code, r²SCAN DFPT Γ-point phonons, permittivity and Born charges with their ground state (20 atoms, 32 k-points, 32-point k-mesh for the density and further k-points of its own for the field's response): 2.4 min on 16 vCPUs (AMD EPYC).", "Our DFT code, r²SCAN DFPT Γ-point phonons with their ground state (20 atoms, 126 k-points): 2.1 min on 16 vCPUs (AMD EPYC).", "pydefect, finite-size charge corrections, 32 runs: 2 to 3 s each on 4 vCPUs (AMD EPYC), summing to 77 s.", "Its runs, timed or not, include those on the perfect crystal, and the semilocal search for the defect's structures."]}}